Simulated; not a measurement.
{"formula": "VPd3", "space_group": "I4/mmm", "property": "lattice thermal conductivity", "of": {"temperature_K": 600}, "method": {"name": "the phonons' Boltzmann equation with three-phonon, four-phonon and isotope scattering but none by electrons or spins, and wave-like tunnelling between branches, on forces from r²SCAN", "program": "The DFT code, phono3py 4.13 and FourPhonon 1.3, with our own scripts for the force constants", "known_error": "In our test on six metals, against the lattice's part in published calculations that have the electrons' scattering, three came within 15% and three were about 2 to 4 times too high, and four carbides and nitrides that we checked for their high values were 4 to 9 times too high."}, "notes": ["The conductivity is a mean over directions, for the perfect lattice as it is at 0 K, whether or not that survives to this temperature.", "The force constants were fitted to the forces in 70 randomly displaced supercells, without the long-range forces of Born charges, which need a gap.", "In r²SCAN the crystal has no gap, or one of under 0.1 eV. Heat that electrons carry, which is most of a good metal's, is left out, and so is their scattering of phonons. In our test, InAs, InSb and black phosphorus, whose calculated gaps are under 0.1 eV, came within 13% of their measured conductivities. Cu, TiC and θ-TaN came within 15% of the lattice's part in published calculations that have that scattering, but W was 4 times as high. Al was about 2 to 3.5 times as high as published even without it.", "The strongest bonds set the cubic forces' share, which says little of a loosely held atom.", "The carriers' medians are weighted by the heat that each mode carries, and that of the free path needn't be the product of the other two. These medians follow whichever modes still carry the heat, so more scattering can raise them.", "Branches are counted from the lowest at each wavevector.", "The phonons' mesh has 4,046 wavevectors, and a listed mode's share of the heat is that of all its equivalent wavevectors together. The modes nearest Γ also stand for the longer waves that the mesh misses, so their shares, and those of the lowest frequencies, depend on the mesh.", "Tunnelling between branches is in the conductivity, and is left out of the shares of the heat and of the medians. Tunnelling isn't calculated again for any figure in grains, with one isotope or without four-phonon scattering.", "The grains' walls are taken to scatter every phonon.", "The heat capacity and the diffusivity too are the vibrations' alone.", "The supercells' electrons are smeared by 0.2 eV, which weakens any anomaly that comes from the Fermi surface.", "Wavevectors q are in the reciprocal axes of the conventional cell.", "The remaining notes are on the crystal's structure and ground state.", "r²SCAN can give a metal moments that are too large, or that the real one lacks, and can choose the wrong order."], "structure": {"cell": {"a": 3.849, "c": 7.826}, "sites": [["V", "2a", 0, 0, 0], ["Pd", "2b", 0, 0, 0.5], ["Pd", "4d", 0, 0.5, 0.25]], "relaxed_in": "r²SCAN", "starting_structure": "a measured one from the Crystallography Open Database"}, "values": {"conductivity_W_per_m_K": 3.2, "conductivity_by_axis_W_per_m_K": {"a": 3.2, "b": 3.2, "c": 3.3}, "isotopically_pure_conductivity_W_per_m_K": 3.2, "conductivity_in_100_nm_grains_W_per_m_K": 2.8, "lattice_thermal_diffusivity_mm2_per_s": 1.1, "isochoric_heat_capacity_MJ_per_m3_K": 2.82, "heat_carriers": {"median_free_path_nm": 5.7, "median_speed_km_per_s": 2.3, "median_lifetime_ps": 2.4, "percent_of_heat_capacity_that_carries_half_the_heat": 3.5}, "frequency_below_which_heat_is_carried_cm-1": {"50%": 85, "90%": 164}, "percent_of_heat_by_frequency_cm-1": {"0 to 20": 4, "20 to 40": 14, "40 to 60": 13, "60 to 80": 15, "80 to 100": 14, "100 to 120": 8, "120 to 140": 10, "140 to 160": 10, "160 to 180": 6, "180 to 200": 3, "over 200": 2}, "percent_of_heat_by_branch": {"1": 21, "2": 21, "3": 29, "4": 9, "5": 6, "6": 4, "7 to 12": 11}, "modes_that_carry_the_most_heat": [{"branch": 3, "at": "q = (1/17, 0, 0)", "equivalent_wavevectors": 4, "frequency_cm-1": 24, "speed_km_per_s": 4.6, "lifetime_ps": 45, "percent_of_heat": 3.9}, {"branch": 3, "at": "q = (1/17, 0, 1/7)", "equivalent_wavevectors": 8, "frequency_cm-1": 42, "speed_km_per_s": 5.1, "lifetime_ps": 9.6, "percent_of_heat": 2.0}, {"branch": 3, "at": "q = (0, 0, 1/7)", "equivalent_wavevectors": 2, "frequency_cm-1": 30, "speed_km_per_s": 4.9, "lifetime_ps": 30, "percent_of_heat": 1.9}, {"branch": 1, "at": "q = (1/17, 0, 1/7)", "equivalent_wavevectors": 8, "frequency_cm-1": 17, "speed_km_per_s": 2.3, "lifetime_ps": 32, "percent_of_heat": 1.4}, {"branch": 3, "at": "q = (1/17, 1/17, 1/7)", "equivalent_wavevectors": 8, "frequency_cm-1": 52, "speed_km_per_s": 5.3, "lifetime_ps": 7.1, "percent_of_heat": 1.4}, {"branch": 3, "at": "q = (2/17, 1/17, 1/7)", "equivalent_wavevectors": 16, "frequency_cm-1": 68, "speed_km_per_s": 5.0, "lifetime_ps": 4.4, "percent_of_heat": 1.2}, {"branch": 3, "at": "q = (1/17, 1/17, 0)", "equivalent_wavevectors": 4, "frequency_cm-1": 39, "speed_km_per_s": 5.3, "lifetime_ps": 9.7, "percent_of_heat": 1.0}, {"branch": 2, "at": "q = (1/17, 0, 0)", "equivalent_wavevectors": 4, "frequency_cm-1": 17, "speed_km_per_s": 3.3, "lifetime_ps": 22, "percent_of_heat": 1.0}], "heat_capacity_weighted_anharmonic_linewidth_percent_of_frequency": 2.8, "cubic_forces_at_classical_thermal_displacements_percent_of_harmonic": 23, "four_phonon_percent_of_heat_carrying_phonons_scattering": 13, "tunnelling_percent_of_conductivity": 7}, "ground_state": {"method": "r²SCAN", "program": "dft", "energy_above_hull_meV_per_atom": 0, "magnetic_order": "antiferromagnetic"}, "notes_on_the_results": {"notes": ["The forces are those of its antiferromagnetic order at 0 K. Its spins then have less symmetry than the crystal, so the fit averages the force constants over their domains, and misses the harmonic forces by 1.8%. Heat that the spins carry is left out, and so is their scattering of phonons.", "The conductivity would be 17% higher without four-phonon scattering, and 1% lower in the relaxation-time approximation.", "Our own correction for the longest sound waves, which phono3py's mesh samples poorly, gives 6% of the conductivity.", "A separate calculation of its harmonic spectrum, by frozen waves, found no imaginary mode at its own wavevectors."]}, "run_times": {"this_property": ["Drawing of randomly displaced supercells: 1 s on 4 vCPUs (Intel Xeon).", "r²SCAN single point, 74 runs (spin-polarised): from 80 s (24 atoms, 60 k-points) to 30 min (40 atoms, 80 k-points) on 16 vCPUs, summing to 8.4 h.", "phono3py and FourPhonon, phonon Boltzmann transport with three-phonon scattering and randomly sampled four-phonon processes, after a fit of force constants to given forces (4 atoms, 4,046 three-phonon q-points): 4.4 min on 16 vCPUs (AMD EPYC).", "Together these used 135 vCPU-hours."]}}